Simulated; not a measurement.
{"formula": "CuZrVS4", "space_group": "Imma", "property": "Bader charges", "method": {"name": "r²SCAN, with Bader's analysis of the density", "program": "our DFT code", "known_error": "In our tests on over 100 crystals, our DFT code's and VASP's mean charges of an element differed by 0.01 e in the median, and by about 0.3 e at most, in perchlorates, where our DFT code's match a calculation with all the electrons."}, "notes": ["A Bader charge is not an oxidation state: in a salt it's usually smaller, and in an alloy it also counts how the atoms share the space.", "Our own script averages the atoms' charges, and gives any maximum of the density on a bond between two like atoms of a non-metal or metalloid to those atoms.", "Electrons between the atoms, as in an electride, count as an atom's unless the density has a maximum there.", "The remaining notes are on the crystal's structure and ground state.", "Without a U, r²SCAN can turn an insulating sulfide or selenide with moments into a metal, as r²SCAN did GaV₄S₈ in our tests, though most such metals had no gap in HSE06 either.", "r²SCAN can give a metal moments that are too large, or that the real one lacks, and can choose the wrong order."], "structure": {"cell": {"a": 7.256, "b": 7.287, "c": 9.975}, "sites": [["Cu", "4e", 0, 0.25, 0.633], ["Zr", "4a", 0, 0, 0], ["V", "4c", 0.25, 0.25, 0.25], ["S", "8h", 0, 0.0215, 0.2549], ["S", "8i", 0.2476, 0.25, 0.0042]], "relaxed_in": "r²SCAN", "starting_structure": "a calculated one from the Alexandria database"}, "values": {"mean_charges_e": {"Cu": 0.63, "Zr": 2.15, "V": 1.51, "S": -1.07}, "mean_basin_volumes_Å3": {"Cu": 13.7, "Zr": 12.3, "V": 9.9, "S": 24.0}}, "ground_state": {"method": "r²SCAN", "program": "our DFT code", "energy_above_hull_meV_per_atom": 8, "magnetic_order": "ferromagnetic"}, "run_times": {"this_property": ["Our DFT code, r²SCAN single point with Bader charges (14 atoms, 384 k-points, spin-polarised): 49 s on 16 vCPUs (AMD EPYC)."]}}